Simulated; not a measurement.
{"formula": "Sc3RhIr2Sn3", "space_group": "P-62m", "property": "plasma frequency and Fermi velocity", "method": {"name": "r²SCAN", "program": "The DFT code and BoltzTraP2 26.3.1", "known_error": "In our tests on 28 metals, its plasma frequencies missed the measured ones by 13% in the median and were mostly too high, most of all in the magnets Fe and FeSn, at 1.7 and 2.6 times the measured."}, "notes": ["BoltzTraP2 interpolated the bands from 12150 irreducible k-points. The sums over the Fermi surface are at 300 K, without spin–orbit coupling. The plasma frequency is Drude's, unscreened. All electrons are taken to have one mean free path λ, which isn't calculated. Correlations that make electrons heavier are left out."], "values": {"plasma_frequency_eV": 3.56, "rms_fermi_velocity_1e5_m_per_s": 4.58, "resistivity_times_mean_free_path_1e-16_ohm_m2": 18.5, "lowest_plasma_frequency_eV": 2.9, "highest_plasma_frequency_eV": 4.61, "resistivity_times_mean_free_path_along_best_axis_1e-16_ohm_m2": 11.7, "resistivity_times_mean_free_path_along_worst_axis_1e-16_ohm_m2": 26.2}, "structure": {"cell": {"a": 7.552, "c": 3.397}, "sites": [["Sc", "3f", 0.3965, 0, 0], ["Rh", "1a", 0, 0, 0], ["Ir", "2d", "1/3", "2/3", 0.5], ["Sn", "3g", 0.7248, 0, 0.5]], "relaxed_in": "r²SCAN", "starting_structure": "a calculated one from the Open Quantum Materials Database"}, "ground_state": {"method": "r²SCAN", "program": "dft", "energy_above_hull_meV_per_atom": 0, "magnetic_order": "none"}, "notes_on_the_results": {"notes": ["The plasma frequency is 2.90 eV in the ab plane and 4.61 along c, with a root mean square of 3.56. On their own k-mesh, these sums have 0.43 states per eV and atom at the Fermi level.", "The resistivity times λ is 26.2 × 10⁻¹⁶ Ω m² in the ab plane and 11.7 along c, with a harmonic mean of 18.5."]}, "run_times": {"this_property": ["r²SCAN single point with band energies, 2 runs (9 atoms, 324 k-points): 27 s (bands at 56 k-points) and 38 s (bands at 120 k-points) on 4 vCPUs (AMD EPYC).", "r²SCAN single point with band energies, 21 runs (9 atoms, 324 k-points): from 19 s (bands at 266 k-points) to 58 s (bands at 1,482 k-points) on 16 vCPUs (AMD EPYC), summing to 13 min.", "BoltzTraP2, band interpolation and Boltzmann transport, 5 runs (9 atoms, 6 bands): from 6 s (120 irreducible k-points) to 20 s (1,647 irreducible k-points) on 4 vCPUs (AMD EPYC), summing to 46 s.", "BoltzTraP2, band interpolation and Boltzmann transport, 2 runs (9 atoms, 6 bands): 2.6 min (4,446 irreducible k-points) and 17 min (12,150 irreducible k-points) on 32 vCPUs (Intel Xeon).", "Together these used 14 vCPU-hours."]}}